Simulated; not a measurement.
{"formula": "Cs2Te5", "space_group": "Cmcm", "property": "band gap", "method": {"name": "HSE06, without phonons or spin–orbit coupling, but for the values that name the coupling", "program": "dft"}, "notes": ["The change that spin–orbit coupling makes to the gap is from HSE06 made self-consistent with it.", "In our tests on 16 gaps under 4 eV, HSE06 with the coupling was 0.2 eV narrower than measured on average, and it can be 1 eV narrower in an ionic crystal."], "structure": {"cell": {"a": 9.37, "b": 12.266, "c": 10.166}, "sites": [["Cs", "4c", 0, 0.0689, 0.25], ["Cs", "4c", 0, 0.711, 0.25], ["Te", "4c", 0, 0.3881, 0.25], ["Te", "16h", 0.2317, 0.3915, 0.0386]], "relaxed_in": "r²SCAN+rVV10", "starting_structure": "a calculated one from the Materials Project"}, "values": {"band_gap_eV": 0.91, "gap_type": "direct", "valence_top_at": "Γ", "conduction_bottom_at": "Γ", "least_direct_gap_eV": 0.91, "band_gap_with_spin_orbit_eV": 0.82, "least_direct_gap_with_spin_orbit_eV": 0.82}, "ground_state": {"method": "r²SCAN+rVV10", "program": "dft", "energy_above_hull_meV_per_atom": 0, "band_gap_eV": 0.54, "band_gap_with_spin_orbit_eV": 0.48, "magnetic_order": "none"}, "notes_on_the_results": {"on_the_method": {"known_error": "In our tests on 27 semiconductors to which it gave under 1 eV, HSE06 missed the measured gap by 0.2 eV on average."}}, "run_times": {"this_property": ["HSE06 single point with band energies (14 atoms, 32 k-points, bands at 1 k-point): 55 s on 32 vCPUs (AMD EPYC).", "HSE06 single point (14 atoms, 8 k-points): 13 s on 16 vCPUs (AMD EPYC).", "HSE06+SOC single point (14 atoms, 8 k-points): 92 s on 16 vCPUs (AMD EPYC).", "Together these used 57 vCPU-minutes."]}}